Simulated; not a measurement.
{"formula": "Sc6C2S", "space_group": "P-31m", "property": "Bader charges", "method": {"name": "r²SCAN, with Bader's analysis of the density", "program": "our DFT code", "known_error": "In our tests on over 100 crystals, our DFT code's and VASP's mean charges of an element differed by 0.01 e in the median, and by about 0.3 e at most, in perchlorates, where our DFT code's match a calculation with all the electrons."}, "notes": ["A Bader charge is not an oxidation state: in a salt it's usually smaller, and in an alloy it also counts how the atoms share the space.", "Our own script averages the atoms' charges, and gives any maximum of the density on a bond between two like atoms of a non-metal or metalloid to those atoms.", "Electrons between the atoms, as in an electride, count as an atom's unless the density has a maximum there."], "caution": "The crystal's structure or ground state is in some doubt; see the notes after the results.", "values": {"mean_charges_e": {"Sc": 1.08, "C": -2.37, "S": -1.76}, "mean_basin_volumes_Å3": {"Sc": 17.9, "C": 19.0, "S": 25.5}}, "structure": {"cell": {"a": 5.929, "c": 5.611}, "sites": [["Sc", "6k", 0.3644, 0, 0.2314], ["C", "2c", "1/3", "2/3", 0], ["S", "1a", 0, 0, 0]], "relaxed_in": "r²SCAN", "starting_structure": "a calculated one from the Alexandria database"}, "ground_state": {"method": "r²SCAN", "program": "our DFT code", "energy_above_hull_meV_per_atom": 50, "magnetic_order": "antiferromagnetic"}, "notes_on_the_results": {"notes": ["The remaining notes are on the crystal's structure and ground state.", "Only some starts reach its moments, and DFT often gives such a metal moments that the real one lacks, so this one's may not be real."]}, "run_times": {"this_property": ["Our DFT code, r²SCAN single point with Bader charges (9 atoms, 9×9×9 k-mesh, spin-polarised): 45 s on 16 vCPUs (AMD EPYC)."]}}